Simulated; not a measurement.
{"formula": "Li3SmTe3", "space_group": "R-3", "property": "relaxed structure and formation energy", "method": {"name": "r²SCAN+rVV10", "program": "our DFT code"}, "notes": ["A learned potential took the relaxation's first steps, and DFT finished it. No distortion of lower symmetry was looked for, except any that an order of spins or orbitals brings, so the crystal may be unstable against one.", "The values with spin–orbit coupling rest on a further run, with no atom moved. All the others leave it out. In our tests on six compounds, our DFT code and VASP differed by 0.01 eV per atom on average in the coupling's effect on the formation energy.", "The hull is built from a list of measured and predicted phases of these elements, in the same method. Most of those were relaxed by a learned potential and then loosely by DFT, which in a few left the potential's cell as it was.", "The formation energy is relative to bcc Li, rhombohedral Sm and trigonal Te.", "Our list of phases has no other structure of this formula, so none was compared.", "Sm is calculated as trivalent, with its 4f electrons held in the core, so their moment and levels are left out. Its PAW file is pslibrary's, regenerated with an added f projector that was set by agreement with VASP.", "Holding 4f in the core leaves false steps in formation energy from one lanthanide to the next. The energy above the hull mostly cancels these steps. A frozen 4f shell overstates the lanthanides' contraction. In our r²SCAN tests against measured cells, insulators' volumes were typically 2% too large with Pr or Nd and 1 to 2% too small with Dy to Tm, against 0.5% too large with Y, La or Lu. Sm's empty 4f level may really lie below the conduction band, and narrow the gap.", "The gap in r²SCAN+rVV10 is usually too narrow, unless a real 4f level lies inside it.", "With spin–orbit coupling a gap in r²SCAN+rVV10 is usually too narrow, so it needn't be nearer the real one than the gap without.", "Its values with spin–orbit coupling are our DFT code's without it, plus the changes that VASP finds in r²SCAN, since our DFT code can't add it with our PAW files that hold 4f electrons in the core."], "values": {"formation_energy_eV_per_atom": -1.354, "energy_above_hull_meV_per_atom": 27, "band_gap_eV": 2.02, "gap_is_direct": false, "least_direct_gap_eV": 2.45, "density_g_per_cm3": 4.69, "volume_Å3_per_atom": 28.02, "magnetic_order_without_4f_moments": "none", "formation_energy_with_spin_orbit_eV_per_atom": -1.341, "band_gap_with_spin_orbit_eV": 1.78, "least_direct_gap_with_spin_orbit_eV": 2.28, "dimensions_of_bonding": 3, "is_polar": false, "nearest_neighbours_Å": {"Li–Te": 2.76, "Sm–Te": 3.13}, "neighbours": {"Li": "4 Te at 2.76 to 2.82 Å [LiTe₄ tetrahedron, angles 104 to 120°]", "Sm": "6 Te (3 at 3.13 and 3 at 3.14 Å) [SmTe₆ octahedron, angles 87 to 93°]", "Te": "4 Li at 2.76 to 2.82 Å and 2 Sm at 3.13 and 3.14 Å"}, "shortest_distances_of_other_pairs_Å": {"Li–Li": 3.22, "Li–Sm": 3.77}, "lowest_mixture_of_other_formulas": [{"formula": "LiSmTe2", "space_group": "R-3m", "share_of_atoms": 0.571, "formation_energy_eV_per_atom": -1.532, "structure_is_by_analogy": true}, {"formula": "Li2Te", "space_group": "Fm-3m", "share_of_atoms": 0.429, "formation_energy_eV_per_atom": -1.178, "structure_is_from": "the Materials Project"}], "energy_above_that_mixture_meV_per_atom": 27}, "structure": {"cell": {"a": 7.886, "c": 21.853}, "sites": [["Li", "18f", 0.0059, 0.317, 0.1221], ["Sm", "6c", 0, 0, 0.3342], ["Te", "18f", 0.0031, 0.3525, 0.9176]], "relaxed_in": "r²SCAN+rVV10", "before_relaxation": {"source": "a calculated one from the Alexandria database", "space_group": "R-3", "cell": {"a": 7.967, "c": 21.946}, "sites": [["Li", "18f", 0.0061, 0.3165, 0.1213], ["Sm", "6c", 0, 0, 0.3342], ["Te", "18f", 0.0033, 0.3547, 0.9174]]}}, "notes_on_the_results": {"notes": ["Through its 4 Te, Li shares edges with 3 Li and 2 Sm, and corners with 6 Li (Li–Te–Li 101 to 117°) and 4 Sm. Through its 6 Te, Sm shares edges with 6 Li and 3 Sm, and corners with 12 Li.", "No moments survive from a start with parallel spins.", "The band gap is indirect, from Γ to the zone-boundary point k = (0.5, 0, 0.5). The least direct gap lies at a point near k = (0.34, 0.06, 0.18). Here k is in the reciprocal axes of the conventional cell.", "In VASP's r²SCAN, the gap with spin–orbit coupling is 1.80 eV, against 2.05 eV without it. Its band edges weren't searched for again with spin–orbit coupling, so its gap with that may be too wide."], "on_the_method": {"known_error": "On compounds with a large volume per atom in our tests, it missed measured formation enthalpies by 0.06 eV per atom and volumes by 1.7% on average. Its competing phases and elements may have used any of our builds. Put on one zero, their energies agreed within 0.13 meV per atom in nine of ten, but about one magnetic run in fifty ended in another state."}}, "run_times": {"relaxation_and_ground_state": ["The learned potential PET-OMat, first guess at the structure, which DFT may not use (14 atoms): 10 s on 4 vCPUs (AMD EPYC).", "Our DFT code, r²SCAN+rVV10 single point (14 atoms, 3×3×3 k-mesh, spin-polarised): 8 s on 4 vCPUs (AMD EPYC).", "Our DFT code, r²SCAN+rVV10 single point (14 atoms, 100 k-points): 9 s on 16 vCPUs (Intel Xeon).", "Our DFT code, r²SCAN+rVV10 relaxation (14 atoms, 3×3×3 k-mesh, 5 steps): 7 s on 16 vCPUs (Intel Xeon).", "Our DFT code, r²SCAN+rVV10 single point with band energies, 3 runs (14 atoms, 3×3×3 k-mesh): from 5 s (bands at 21 k-points) to 10 s (bands at 56 k-points) on 16 vCPUs (Intel Xeon), summing to 22 s."]}}